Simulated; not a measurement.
{"formula": "Ca2TeBr2", "space_group": "P-3m1", "property": "Bader charges", "method": {"name": "r²SCAN+rVV10, with Bader's analysis of the density", "program": "our DFT code", "known_error": "In our tests on over 100 crystals, our DFT code's and VASP's mean charges of an element differed by 0.01 e in the median, and by about 0.3 e at most, in perchlorates, where our DFT code's match a calculation with all the electrons."}, "notes": ["A Bader charge is not an oxidation state: in a salt it's usually smaller, and in an alloy it also counts how the atoms share the space.", "Our own script averages the atoms' charges, and gives any maximum of the density on a bond between two like atoms of a non-metal or metalloid to those atoms.", "The values leave out spin–orbit coupling.", "The remaining notes are on the crystal's structure and ground state.", "The gap in r²SCAN+rVV10 is typically 20 to 30% too narrow, by our tests.", "With spin–orbit coupling a gap in r²SCAN+rVV10 is usually too narrow, so it needn't be nearer the real one than the gap without."], "structure": {"cell": {"a": 4.376, "c": 9.704}, "sites": [["Ca", "2d", "1/3", "2/3", 0.1945], ["Te", "1a", 0, 0, 0], ["Br", "2d", "1/3", "2/3", 0.6552]], "relaxed_in": "r²SCAN+rVV10", "starting_structure": "a calculated one from the Alexandria database"}, "values": {"mean_charges_e": {"Ca": 1.52, "Te": -1.45, "Br": -0.8}, "mean_basin_volumes_Å3": {"Ca": 14.3, "Te": 47.0, "Br": 41.9}}, "ground_state": {"method": "r²SCAN+rVV10", "program": "our DFT code", "energy_above_hull_meV_per_atom": 11, "magnetic_order": "none"}, "run_times": {"this_property": ["Our DFT code, r²SCAN+rVV10 single point with Bader charges (5 atoms, 243 k-points): 10 s on 4 vCPUs (Intel Xeon)."]}}